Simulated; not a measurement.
{"property": "migration barrier of a dopant or an impurity", "host": "ZrN", "host_structure": "rock-salt", "guest": "C", "defect": "C on a site of N, paired with a vacancy of N", "definition": "The highest point of the lowest path that was found on which the guest can travel without end in at least one direction, counted from the defect's lowest form (a form is a relaxed local minimum). As for diffusion in equilibrium, the path needn't pass through that form, though a guest that starts there has to get out of it first. Only paths on which the vacancy stays within 4.6 Å of the guest's site count, so the path has any way that the vacancy needs round the guest as well as their exchange. At most one host atom may be on a site of another element, and it has to stay near the guest. It leaves out the energy to form the vacancy.", "method": "Plane-wave PAW DFT in our DFT code, on the host's r²SCAN lattice, with the supercell fixed and all atoms free. Forms were relaxed from many starts and joined by climbing-image elastic bands, in r²SCAN at 420 eV, in 128 sites with 2×2×2 k-points. In all it took 15 relaxations and 12 bands in r²SCAN. r²SCAN's barrier is from single points on the deciding structures, at 520 eV with 4×4×4 k-points. It has no spin polarisation. There is no zero-point, thermal, spin–orbit or added dispersion term.", "known_errors": "r²SCAN missed 10 measured activation energies of solutes in Cu and Al by 0.23 eV on average (at worst 0.56 too low). No other host was checked. The search can miss a lower form or path. A second one, with other random starts and twice the effort, moved 3 of 97 barriers by over 0.1 eV. VASP, on the same structures, came within 0.02 eV of 18 r²SCAN barriers of closed-shell defects in hosts with a gap, on average, and 0.11 at worst.", "migration_barrier_eV": {"r2SCAN": 4.72}, "r2SCAN_barrier_is_for_travel": "in all three dimensions", "highest_hop_in_which_the_guest_moves": {"top_over_the_lowest_form_eV": {"r2SCAN": 4.72}, "top_over_its_own_lower_end_in_r2SCAN_as_relaxed_eV": 4.66}, "directions": {"about": "These are r²SCAN's as relaxed, and those by extent count from form A. Directions and planes are in the conventional cell, and stand for their equivalents, which together may span more dimensions than one path does. All but the lowest had a lighter search, and so are upper bounds.", "r2SCAN_barriers_by_extent_of_travel_eV": {"in all three dimensions": 4.76}}, "path": {"about": "Structures and energies here are r²SCAN's as relaxed, before the final single points, and energies count from form A. A letter stands for all of a form's copies by symmetry, and a hop may be taken either way. Up to five of the lowest forms are listed, with those on the path. Other atoms than those named may lie well off their sites.", "forms": {"A": {"r2SCAN_energy_eV": 0.0, "is": "C on a site of N, with a site of N empty 4.6 Å from its own. Nearest to the guest are 6 Zr at 2.25 to 2.28 Å."}, "B": {"r2SCAN_energy_eV": 0.1, "is": "C on a site of N, with a site of N empty 3.2 Å from its own. Nearest to the guest are 6 Zr at 2.27 to 2.29 Å."}, "C": {"r2SCAN_energy_eV": 3.47, "is": "C on a site of N, with a site of N empty 4.6 Å from its own. Nearest to the guest are 6 Zr at 2.25 to 2.31 Å."}}, "hops": [{"hop": 1, "between": ["C", "A"], "largest_moves": "N by 1.8 Å", "r2SCAN_energies_along_it_eV": [3.47, 3.65, 3.04, 1.73, 0.62, 0.02]}, {"hop": 2, "between": ["C", "B"], "largest_moves": "N by 1.9 Å", "r2SCAN_energies_along_it_eV": [3.47, 3.74, 3.22, 1.9, 0.61, 0.1]}, {"hop": 3, "between": ["B", "B"], "largest_moves": "C by 3.2 Å", "r2SCAN_energies_along_it_eV": [0.1, 0.82, 2.63, 4.23, 4.76, 4.21, 2.59, 0.79, 0.12], "is_the_highest": true}], "a_sequence_of_hops_that_repeats": [1, 2, 3, 2, 1], "at_the_highest_saddle": "Nearest to the guest are 2 Zr at 2.01 Å."}, "r2SCAN_as_relaxed_by_sites_in_the_supercell_eV": {"128": 4.76}, "structures": {"about": "The cells are the host's r²SCAN ones. The atoms are those within 4.5 Å of the guest, in Å from it, as r²SCAN relaxed them. The saddle needn't lie beside the lowest form.", "space_group": "Fm-3m (225)", "conventional_cell_ang": [[4.586, 0.0, 0.0], [0.0, 4.586, 0.0], [0.0, 0.0, 4.586]], "supercell_ang": [[0.0, 9.172, 9.172], [9.172, 0.0, 9.172], [9.172, 9.172, 0.0]], "lowest_form": ["C 0.00 0.00 0.00", "Zr 0.00 0.00 2.25", "Zr 0.00 0.00 -2.28", "Zr 2.28 0.00 0.01", "Zr 0.00 2.28 0.01", "Zr 0.00 -2.28 0.01", "Zr -2.28 0.00 0.01", "N 2.31 -0.01 -2.29", "N 0.00 2.31 -2.29", "N 0.00 -2.30 2.30", "N -2.30 0.00 2.30", "N 0.00 2.30 2.30", "N 2.30 0.00 2.30", "N -2.30 -2.30 0.00", "N 2.30 -2.30 0.00", "N -2.30 2.30 0.00", "N 2.30 2.30 0.00", "N -2.31 0.00 -2.29", "N 0.00 -2.31 -2.29", "Zr 2.29 2.29 -2.29", "Zr -2.29 2.29 -2.29", "Zr 2.29 -2.29 -2.29", "Zr 2.29 2.29 2.30", "Zr -2.29 -2.29 -2.29", "Zr -2.29 -2.29 2.30", "Zr 2.29 -2.29 2.30", "Zr -2.29 2.29 2.30"], "highest_saddle": ["C 0.00 0.00 0.00", "Zr -1.42 1.42 0.00", "Zr 1.42 -1.42 0.00", "Zr -1.08 -1.08 2.12", "Zr 1.08 1.08 -2.12", "Zr 1.09 1.09 2.12", "Zr -1.09 -1.09 -2.12", "N 1.21 -1.21 -2.33", "N 1.21 -1.21 2.33", "N -1.21 1.21 2.33", "N -1.21 1.21 -2.33", "Zr 1.14 3.50 0.00", "Zr 3.50 1.14 0.00", "Zr -3.50 -1.14 0.00", "Zr -1.14 -3.50 0.00", "N 3.59 -1.17 0.00", "N 1.17 -3.59 0.00", "N -3.59 1.17 0.00", "N -1.17 3.59 0.00", "N 3.44 1.13 -2.29", "N 1.13 3.44 -2.29", "N -1.13 -3.44 2.29", "N -3.44 -1.13 2.29", "N -1.13 -3.44 -2.29", "N -3.44 -1.13 -2.29", "N 3.44 1.13 2.29", "N 1.13 3.44 2.29", "Zr 3.46 -1.15 2.29", "Zr -1.15 3.46 2.29", "Zr 1.15 -3.47 -2.29", "Zr -3.47 1.15 -2.29", "Zr 1.15 -3.47 2.30", "Zr -3.47 1.15 2.30", "Zr 3.47 -1.15 -2.30", "Zr -1.15 3.47 -2.30"]}, "warnings_in_any_run_including_those_set_aside": {"cutoff_below_recommended": "The cutoff of 420 eV is below the recommended 500 eV.", "neb_end_point": "The last end point has a residual force of 0.141 eV/Å, so the barrier from this end point is underestimated.", "changed_orbitals": "An atom's p, d or f electrons moved to other orbitals or atoms between two SCF runs."}, "run_times": ["a stretch of the search, which is many r²SCAN relaxations and elastic bands, in our DFT code, 3 runs (127 atoms): 1,410 to 6,278 s each on 16 vCPUs (AMD EPYC).", "r²SCAN single point, at the higher cutoff and on the finer mesh, in our DFT code, 3 runs (127 atoms): 311 to 480 s each on 16 vCPUs (AMD EPYC)."]}